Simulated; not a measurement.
{"formula": "BaV2O6·H2O", "space_group": "P2_12_12_1", "property": "relaxed structure and ground state", "method": {"name": "PBEsol", "program": "VASP 6.6.1", "in_general": "The crystal is relaxed with density functional theory in VASP, a plane-wave PAW code, using PBEsol, a GGA functional, with spin. DFT starts from a learned potential's guess (PET-MAD or PET-OMat) where that lies near the starting structure, and from the starting structure too where the guess goes far. A few collinear magnetic orders are tried wherever a moment survives, and the relaxation keeps the starting symmetry unless such an order lowers it. All this is at 0 K, for perfectly ordered crystals, without zero-point energy, spin–orbit coupling, a Hubbard U or long-range dispersion forces. VASP gives the energies, forces and stresses, and our own optimiser moves the atoms and the cell, with the stress corrected for the finite cutoff."}, "structure": {"cell": {"a": 7.332, "b": 8.942, "c": 9.864}, "sites": [["Ba", "4a", 0.2287, 0.1095, 0.4686], ["V", "4a", 0.0242, 0.7735, 0.6776], ["V", "4a", 0.2088, 0.499, 0.4864], ["O", "4a", 0.0047, 0.2373, 0.6601], ["O", "4a", 0.05, 0.5981, 0.591], ["O", "4a", 0.083, 0.3825, 0.3936], ["O", "4a", 0.0918, 0.8642, 0.3457], ["O", "4a", 0.1503, 0.6048, 0.074], ["O", "4a", 0.175, 0.3707, 0.8809], ["O", "4a", 0.2045, 0.8816, 0.6675], ["H", "4a", 0.0172, 0.8733, 0.2617], ["H", "4a", 0.1546, 0.7671, 0.3401]], "relaxed_in": "PBEsol", "starting_structure": "one from the Crystallography Open Database (Avtamonova et al., Izvestiya Akademii Nauk SSSR, Neorganicheskie Materialy, 1988), to which we added H by geometry", "before_relaxation": {"space_group": "P2_12_12_1", "cell": {"a": 7.412, "b": 9.011, "c": 9.741}, "sites": [["Ba", "4a", 0.2448, 0.0999, 0.4794], ["V", "4a", 0.0343, 0.7667, 0.6771], ["V", "4a", 0.2296, 0.4954, 0.4953], ["O", "4a", 0.0089, 0.2387, 0.6584], ["O", "4a", 0.054, 0.5894, 0.5916], ["O", "4a", 0.118, 0.3785, 0.396], ["O", "4a", 0.125, 0.861, 0.321], ["O", "4a", 0.1341, 0.6052, 0.0925], ["O", "4a", 0.144, 0.3736, 0.8959], ["O", "4a", 0.2213, 0.8639, 0.6709], ["H", "4a", 0.0615, 0.8351, 0.2348], ["H", "4a", 0.1735, 0.7696, 0.3637]]}}, "values": {"volume_Å3_per_atom": 13.47, "density_g_per_cm3": 3.63, "formation_energy_eV_per_atom": -2.285, "band_gap_eV": 3.11, "least_direct_gap_eV": 3.16, "magnetic_order": "none"}, "notes_on_the_results": {"notes": ["Relaxed BaV₂O₆·H₂O: space group P2_12_12_1, 48 atoms in the primitive cell, 13.47 Å³ per atom, 3.63 g/cm³", "Neighbours: Ba has 10 O at 2.70 to 3.06 Å. V1 and V2 have 4 O at 1.64 to 1.80 Å [VO₄ tetrahedron, angles 105 to 114°]. O1, O3, O5 and O7 have 1 V at 1.64 to 1.67 Å and 2 Ba at 2.75 to 3.01 Å. O2 has 2 V at 1.79 and 1.80 Å (141° apart) and 1 Ba at 3.06 Å. O4 has 2 H at 0.98 and 1.00 Å (106° apart) and 1 Ba at 2.70 Å. O6 has 2 V at 1.78 and 1.80 Å (153° apart). H1 has 1 O at 1.00 Å, and faces 1 O at 1.70 Å (O–H···O 172°). H2 has 1 O at 0.98 Å, and faces 1 O at 1.80 Å (O–H···O 156°). The shortest V–V distance is 3.38 Å and Ba–V 3.49 Å.", "DFT ends in this structure both from the starting structure and from a learned potential's guess.", "Formation energy: −2.285 eV per atom, from bcc Ba (space group Im-3m), bcc V (space group Im-3m), O₂ molecules and H₂ molecules.", "Magnetism: no moments survive from a start with parallel spins.", "Band gap (PBEsol): 3.11 eV, indirect, from Γ to the zone-boundary point k = (0.5, 0.5, 0). The least direct gap is 3.16 eV, at Γ. Here k is in the reciprocal axes of the conventional cell."]}, "run_times": {"this_calculation": ["The learned potential PET-OMat, first guess at the structure, which DFT may not use (48 atoms): 13 s on 4 vCPUs (Intel Xeon).", "VASP, PBEsol single point, 3 runs (48 atoms): from 6.2 min (8 k-points, spin-polarised, light settings) to 7.9 min (36 k-points) on 32 vCPUs, summing to 21 min.", "The learned potential PET-OMat, finite-difference Hessian to precondition DFT's relaxation, 2 runs (48 atoms): 14 to 16 s each on 4 vCPUs (Intel Xeon).", "VASP, PBEsol relaxation, 2 runs (48 atoms, 8 k-points): 19 min (7 steps) and 41 min (15 steps) on 32 vCPUs (AMD EPYC).", "VASP, PBEsol single point with band energies (48 atoms, 16 k-points, bands at 61 k-points): 26 min on 32 vCPUs (Intel Xeon).", "Together these used 56 vCPU-hours."]}}